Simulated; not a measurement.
{"formula": "EuAg5", "space_group": "P6/mmm", "property": "Bader charges", "method": {"name": "r²SCAN, with Bader's analysis of the density", "program": "our DFT code", "known_error": "In our tests on over 100 crystals, our DFT code's and VASP's mean charges of an element differed by 0.01 e in the median, and by about 0.3 e at most, in perchlorates, where our DFT code's match a calculation with all the electrons."}, "notes": ["Sites are numbered by element in the order of the structure's list, and are given only where an element's atoms differ by 0.05 e or more.", "A Bader charge is not an oxidation state: in a salt it's usually smaller, and in an alloy it also counts how the atoms share the space.", "Our own script averages the atoms' charges, and gives any maximum of the density on a bond between two like atoms of a non-metal or metalloid to those atoms.", "Electrons between the atoms, as in an electride, count as an atom's unless the density has a maximum there.", "The remaining notes are on the crystal's structure and ground state.", "r²SCAN puts Eu's filled 4f levels too high, which narrows the gap of a compound of divalent Eu or closes it, and its volume can be 5% too small.", "r²SCAN can choose the wrong magnetic order in a metal."], "values": {"mean_charges_e": {"Eu": 1.37, "Ag": -0.27}, "charges_of_unlike_sites_e": {"Ag1": -0.31, "Ag2": -0.25}, "mean_basin_volumes_Å3": {"Eu": 22.1, "Ag": 21.0}}, "structure": {"cell": {"a": 5.635, "c": 4.629}, "sites": [["Eu", "1a", 0, 0, 0], ["Ag", "2c", "1/3", "2/3", 0], ["Ag", "3g", 0.5, 0, 0.5]], "relaxed_in": "r²SCAN", "starting_structure": "a measured one from the Crystallography Open Database"}, "ground_state": {"method": "r²SCAN", "program": "our DFT code", "energy_above_hull_meV_per_atom": 0, "magnetic_order": "ferromagnetic"}, "run_times": {"this_property": ["Our DFT code, r²SCAN single point with Bader charges (6 atoms, 1,200 k-points, spin-polarised): 53 s on 4 vCPUs (AMD EPYC)."]}}